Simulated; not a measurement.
{"formula": "Re", "space_group": "P6_3/mmc", "property": "dilute substitutional solute", "of": {"solute": "Y"}, "method": {"name": "r²SCAN supercell, relaxed in a fixed cell and corrected for its strain", "program": "dft", "known_error": "In pure non-magnetic metals, plain r²SCAN missed 22 measured heats of solution by 0.13 eV on average and up to 0.5, 32 changes of volume by 0.6 Å³ and up to 3.8, with transition metals' the worst, and 18 bindings with a vacancy by 0.07 eV and up to 0.2, and all three heats at saturation were 0.3 to 0.7 eV too high."}, "notes": ["One atom of Y took the place of one of Re in a supercell of 48 atoms that repeats every 9.6 Å, and the atoms were relaxed in the fixed cell.", "No site between the atoms was calculated. Each relaxation kept its starting symmetry, so a lower form with less would have been missed. Zero-point motion and the entropy of vibrations are left out.", "The values leave out spin–orbit coupling."], "caution": "Some of these results are doubtful; see the notes after them.", "structure": {"cell": {"a": 2.758, "c": 4.462}, "sites": [["Re", "2c", "1/3", "2/3", 0.25]], "relaxed_in": "r²SCAN", "starting_structure": "a measured one from the Crystallography Open Database"}, "values": {"replaces": "Re", "heat_of_solution_from_its_element_eV": 2.67, "heat_of_solution_at_saturation_eV": 3.35, "change_of_volume_Å3_per_solute_atom": 10.2, "strongest_binding_with_a_neighbouring_vacancy_eV": 1.13}, "ground_state": {"method": "r²SCAN", "program": "dft", "energy_above_hull_meV_per_atom": 0, "magnetic_order": "none"}, "notes_on_the_results": {"notes": ["Its heat of solution is 2.67 eV, counted from hcp Y (space group P6_3/mmc, ferromagnetic in r²SCAN, unlike the real metal; the moments lower it by about 40 meV per atom). At saturation the heat is 3.35 eV, with a chemical potential, counted from the element at 0 K, of −0.68 eV for Y, in equilibrium with solid YRe₂ from the Materials Project. The higher that is, the less dissolves.", "Relaxing moves the nearest atoms: 12 Re by 0.13 Å outwards on average. By the cell's stress and the host's bulk modulus, each atom of Y would swell the crystal by 10.2 Å³, or 69% of a mean atom's volume. For the fixed cell's strain, 0.12 eV has been taken off its energy there. For so large a misfit, larger cells changed the heats by up to 0.2 eV in our tests. No moment was put on the solute.", "Its binding energy with a vacancy of Re at 2.74 Å is 1.13 eV, so they attract. There the Y moves 1.37 Å towards the empty site, which is 50% of the way. With other neighbours it is 1.02 eV for Re at 2.76 Å. Each is counted from the solute and the vacancy in cells of their own, with every cell corrected for its strain.", "The remaining notes are on the crystal's structure and ground state.", "Learned potentials relaxed some other structures of this formula and put them higher, and DFT didn't calculate them, so one may still be lower."]}, "run_times": {"this_property": ["Choice of a supercell: 3 s on 16 vCPUs (Intel Xeon).", "r²SCAN single point, 3 runs (2 atoms, 5,184 k-points): 8 to 11 s each on 4 vCPUs, summing to 28 s.", "r²SCAN single point, 8 runs: from 35 s (48 atoms, 25 k-points, spin-polarised) to 4.6 min (47 atoms, 6×6×6 k-mesh) on 16 vCPUs (AMD EPYC), summing to 16 min.", "r²SCAN relaxation in a fixed cell, 8 runs (25 k-points): from 25 s (48 atoms, 5 steps) to 2.4 min (47 atoms, 11 steps) on 16 vCPUs (AMD EPYC), summing to 9.8 min.", "Together these used 6.9 vCPU-hours.", "Its runs, timed or not, include those on the perfect crystal, but not any shared ones behind its elements' energies and its competing phases."]}}